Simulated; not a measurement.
{"material": "Al₃Sc(111) on Al-ended Ti₂AlN(0001) (211 MAX structure)", "family": "metal films on conducting carbides and nitrides", "design": {"metal": "Al3Sc(111)", "substrate": "Ti2AlN(0001):Al"}, "interface": "Al₃Sc(111) on Al-ended Ti₂AlN(0001) (211 MAX structure)", "metal_structure": "L1₂", "model": "A clean film on a clean face, at 0 K. It is strained to a common cell with at least six of its atoms to a layer, and never to a smaller one or a multiple of that, even where the two lattices match, so it usually meets the face at many different sites. The work of adhesion is the work to part them, or twice the metal's surface energy if that is less. The contact angle follows from it by the Young–Dupré equation.", "method": "r²SCAN+rVV10 with PAW at 450 eV, in the DFT code. The learned potential PET-MAD searched for the face's reconstruction and the film's placing, and DFT relaxed the lowest that it found, with the ceramic's lower half held and the film's outer layers rigid. There is no dipole correction. Each material's crystal and surface energy, and an insulator's band edges, were calculated once beforehand, and aren't among this design's timed runs.", "check_against_measurements": {"summary": "The work of adhesion was compared with published wetting, mostly read at second hand (Samsonov 1980, Xiao 1996, Nicholas 1998, Frage 2002, and others). Nearly all is of liquid drops, whose works were divided by 0.78, the median ratio of the liquids' measured tensions to the calculated surface energies. Only six pairs on these crystals were scored, too few for a verdict. Changes between Ag, Cu, Co and Ni on TiN were 0.89 J/m² off, against 1.68 for predicting none. The one change of substrate was 2.7 J/m² off, against a single doubtful angle for Co on ZrN, so the least change is supported only for a change of metal. On TiN and TiC, Ag, Cu, Co and Sn came out 0.5 to 1.2 J/m² too high. Pairs that reacted in the laboratory or were disputed were left out, though some are allowed here, such as Co on TiC. The angle was not scored, and the height is unchecked. Those six are all on the rock salt structure. Two that were found later, Cu on Mo₂C and Ag on Ti₂SnC, were missed by 0.1 and 0.2 J/m². The second was calculated to wet fully, so its value is just twice silver's surface energy. The other structures are unchecked, as are films of Sb, Bi and compounds.", "properties": {"work of adhesion": {"bar": "missed, with an error in a change of 1.30 J/m² where at most 0.45 was allowed, on 4 independent changes where 8 were needed", "least_change_taken_as_resolved": "1.5 J/m²"}}}, "warnings": ["This face's ending names its highest atoms, or an ionic crystal's highest cation, which needn't make up its whole outer plane.", "To fit the cell, the film is strained by over 7% in one direction, far more than a thick film would hold. The work to part is that strained film's, while the metal's surface energy, which sets the contact angle and caps the work of adhesion, is the unstrained one.", "The film is perfectly ordered, and none of its elements is let gather at a face. Its contact angle is only formal."], "work_of_adhesion_J_per_m2": 2.38, "work_to_part_J_per_m2": 2.38, "work_to_part_before_sides_relax_J_per_m2": 2.53, "work_to_part_by_PET_MAD_J_per_m2": 2.02, "given_back_as_sides_relax_J_per_m2": {"film": 0.09, "ceramic": 0.06}, "contact_angle_degrees": 54, "metal_surface_energy_J_per_m2": 1.5, "ceramic_surface_energy_mean_of_both_faces_J_per_m2": 2.55, "first_layer_above_highest_ceramic_atom_angstrom": 2.38, "first_layer_to_nearest_ceramic_atom": {"Al–Al": {"least_angstrom": 2.62, "mean_angstrom": 2.7, "film_atoms": 12, "film_atoms_near_the_least": 12, "near_means_within_angstrom": 0.35}, "Al–Ti": {"least_angstrom": 4.55, "mean_angstrom": 4.73, "film_atoms": 12, "film_atoms_near_the_least": 11, "near_means_within_angstrom": 0.35}, "Al–N": {"least_angstrom": 5.8, "mean_angstrom": 5.9, "film_atoms": 12, "film_atoms_near_the_least": 11, "near_means_within_angstrom": 0.35}, "Sc–Al": {"least_angstrom": 2.8, "mean_angstrom": 2.84, "film_atoms": 4, "film_atoms_near_the_least": 4, "near_means_within_angstrom": 0.35}, "Sc–Ti": {"least_angstrom": 4.71, "mean_angstrom": 4.81, "film_atoms": 4, "film_atoms_near_the_least": 4, "near_means_within_angstrom": 0.35}, "Sc–N": {"least_angstrom": 5.86, "mean_angstrom": 5.96, "film_atoms": 4, "film_atoms_near_the_least": 4, "near_means_within_angstrom": 0.35}}, "in_the_top_angstrom_of_a_cell_of_the_bare_face": "1 Al", "area_angstrom2": 114.7, "film_principal_strains": [0.0743, -0.0743], "angle_as_laid_between_film_shortest_in_plane_bond_and_face_shortest_repeat_degrees": 12.2, "k_mesh": [3, 3, 1], "crystals": ["Ti₂AlN is indexed in P63/mmc, with a = 2.971 Å, c = 13.601 Å, as DFT relaxed it. It started from the Materials Project's entry mp-4978, which PET-MAD relaxed first.", "Al₃Sc is indexed in Pm-3m, with a = 4.079 Å, as DFT relaxed it. It started from the Materials Project's entry mp-2121, which PET-MAD relaxed first."], "structure_relaxed_by_PET_MAD": {"cell_angstrom": [[-7.427, 7.719, 0.0], [-7.427, -7.719, 0.0], [0.0, 0.0, 31.83]], "elements": ["Al", "Al", "Al", "Al", "Al", "Al", "Al", "Al", "Al", "Al", "Al", "Al", "Al", "Al", "Al", "Ti", "Ti", "Ti", "Ti", "Ti", "Ti", "Ti", "Ti", "Ti", "Ti", "Ti", "Ti", "Ti", "Ti", "Ti", "N", "N", "N", "N", "N", "N", "N", "N", "N", "N", "N", "N", "N", "N", "N", "Ti", "Ti", "Ti", "Ti", "Ti", "Ti", "Ti", "Ti", "Ti", "Ti", "Ti", "Ti", "Ti", "Ti", "Ti", "Al", "Al", "Al", "Al", "Al", "Al", "Al", "Al", "Al", "Al", "Al", "Al", "Al", "Al", "Al", "Ti", "Ti", "Ti", "Ti", "Ti", "Ti", "Ti", "Ti", "Ti", "Ti", "Ti", "Ti", "Ti", "Ti", "Ti", "N", "N", "N", "N", "N", "N", "N", "N", "N", "N", "N", "N", "N", "N", "N", "Ti", "Ti", "Ti", "Ti", "Ti", "Ti", "Ti", "Ti", "Ti", "Ti", "Ti", "Ti", "Ti", "Ti", "Ti", "Al", "Al", "Al", "Al", "Al", "Al", "Al", "Al", "Al", "Al", "Al", "Al", "Sc", "Sc", "Sc", "Sc", "Al", "Al", "Al", "Al", "Al", "Al", "Al", "Al", "Al", "Al", "Al", "Al", "Sc", "Sc", "Sc", "Sc", "Al", "Al", "Al", "Al", "Al", "Al", "Al", "Al", "Al", "Al", "Al", "Al", "Sc", "Sc", "Sc", "Sc", "Al", "Al", "Al", "Al", "Al", "Al", "Al", "Al", "Al", "Al", "Al", "Al", "Sc", "Sc", "Sc", "Sc"], "positions_angstrom": [[-11.813, -1.527, 16.734], [-10.315, 0.942, 16.823], [-8.78, 3.358, 16.857], [-10.529, -4.149, 16.806], [-8.963, -1.677, 16.76], [-7.323, 0.806, 16.827], [-5.848, 3.443, 16.818], [-1.559, 0.701, 16.82], [-7.691, -4.349, 16.754], [-6.06, -1.89, 16.854], [-4.409, 0.82, 16.845], [-13.425, 1.076, 16.798], [-4.509, -4.256, 16.844], [-2.944, -1.825, 16.845], [-7.232, 5.943, 16.818], [-10.383, -0.828, 14.578], [-8.881, 1.706, 14.621], [-7.413, 4.282, 14.626], [-8.947, -3.416, 14.581], [-7.419, -0.876, 14.607], [-5.915, 1.713, 14.634], [-4.461, 4.332, 14.579], [-7.469, -6.014, 14.592], [-5.977, -3.462, 14.607], [-4.464, -0.886, 14.637], [-2.978, 1.728, 14.626], [-11.877, 1.721, 14.618], [-10.4, 4.267, 14.642], [-1.483, -0.884, 14.611], [-13.368, -0.822, 14.592], [-11.884, 0.015, 13.419], [-10.389, 2.568, 13.446], [-8.914, 5.132, 13.45], [-10.406, -2.554, 13.401], [-8.895, 0.005, 13.419], [-7.412, 2.57, 13.445], [-5.947, 5.162, 13.424], [-8.931, -5.144, 13.421], [-7.436, -2.581, 13.418], [-5.934, -0.007, 13.45], [-4.456, 2.581, 13.441], [-5.954, -5.155, 13.43], [-4.463, -2.591, 13.458], [-2.979, -0.01, 13.459], [-7.44, -7.721, 13.429], [-11.89, -1.704, 12.251], [-10.392, 0.868, 12.264], [-8.91, 3.427, 12.28], [-10.409, -4.292, 12.258], [-8.909, -1.712, 12.251], [-7.412, 0.857, 12.273], [-5.942, 3.428, 12.27], [-1.504, 0.847, 12.269], [-7.435, -4.295, 12.258], [-5.936, -1.723, 12.273], [-4.456, 0.848, 12.282], [-13.376, 0.861, 12.262], [-4.456, -4.292, 12.275], [-2.978, -1.727, 12.283], [-7.437, 5.998, 12.268], [-10.398, -0.858, 10.035], [-8.913, 1.715, 10.035], [-7.427, 4.288, 10.035], [-8.913, -3.431, 10.035], [-7.427, -0.858, 10.035], [-5.942, 1.715, 10.035], [-4.456, 4.288, 10.035], [-7.427, -6.004, 10.035], [-5.942, -3.431, 10.035], [-4.456, -0.858, 10.035], [-2.971, 1.715, 10.035], [-11.884, 1.715, 10.035], [-10.398, 4.288, 10.035], [-1.485, -0.858, 10.035], [-13.369, -0.858, 10.035], [-11.886, -1.714, 7.791], [-10.4, 0.859, 7.791], [-8.915, 3.432, 7.791], [-10.4, -4.287, 7.791], [-8.915, -1.714, 7.791], [-7.429, 0.859, 7.791], [-5.944, 3.432, 7.791], [-1.487, 0.859, 7.791], [-7.429, -4.287, 7.791], [-5.944, -1.714, 7.791], [-4.458, 0.859, 7.791], [-13.371, 0.859, 7.791], [-4.458, -4.287, 7.791], [-2.973, -1.714, 7.791], [-7.429, 6.005, 7.791], [-11.886, 0.002, 6.629], [-10.4, 2.575, 6.629], [-8.915, 5.148, 6.629], [-10.4, -2.571, 6.629], [-8.915, 0.002, 6.629], [-7.43, 2.575, 6.629], [-5.944, 5.148, 6.629], [-8.915, -5.144, 6.629], [-7.43, -2.571, 6.629], [-5.944, 0.002, 6.629], [-4.459, 2.575, 6.629], [-5.944, -5.144, 6.629], [-4.459, -2.571, 6.629], [-2.973, 0.002, 6.629], [-0.002, 0.002, 6.629], [-10.4, -0.856, 5.5], [-8.915, 1.717, 5.5], [-7.429, 4.29, 5.5], [-8.915, -3.429, 5.5], [-7.429, -0.856, 5.5], [-5.944, 1.717, 5.5], [-4.458, 4.29, 5.5], [-7.429, -6.002, 5.5], [-5.944, -3.429, 5.5], [-4.458, -0.856, 5.5], [-2.973, 1.717, 5.5], [-11.886, 1.717, 5.5], [-10.4, 4.29, 5.5], [-1.487, -0.856, 5.5], [-13.371, -0.856, 5.5], [-9.641, 4.418, 19.162], [-3.853, 2.382, 19.182], [-13.204, 0.343, 19.289], [-7.61, -1.399, 19.117], [-7.657, 6.216, 19.38], [-9.334, -3.428, 19.115], [-11.314, 2.232, 19.188], [-5.817, 0.552, 19.177], [-6.97, 3.527, 19.228], [-1.098, 1.597, 19.257], [-10.512, -0.541, 19.1], [-4.874, -2.193, 19.247], [-2.934, -0.371, 19.301], [-4.825, 5.109, 19.261], [-6.474, -4.358, 19.255], [-8.623, 1.43, 19.312], [-4.596, -0.725, 21.604], [-6.465, 5.005, 21.61], [-8.261, -4.613, 21.599], [-10.171, 1.126, 21.628], [-2.731, 1.209, 21.606], [-12.02, -0.802, 21.584], [-6.44, -2.669, 21.586], [-8.343, 3.097, 21.619], [-1.822, -1.746, 21.628], [-3.624, 4.026, 21.616], [-5.479, -5.661, 21.596], [-7.36, 0.187, 21.613], [-5.543, 2.16, 21.572], [0.028, 0.204, 21.643], [-9.233, -1.727, 21.54], [-3.689, -3.673, 21.582], [-1.534, -0.118, 23.975], [-10.818, -2.048, 23.975], [-5.248, -3.978, 23.975], [-7.105, 1.811, 23.975], [-3.391, -2.048, 23.975], [-5.248, 3.741, 23.975], [-7.105, -5.908, 23.975], [-8.962, -0.118, 23.975], [-4.32, 0.846, 23.975], [-6.176, 6.635, 23.975], [-8.033, -3.013, 23.975], [-9.89, 2.776, 23.975], [-8.033, 4.706, 23.975], [-2.463, 2.776, 23.975], [-11.747, 0.846, 23.975], [-6.176, -1.083, 23.975], [-9.581, 4.384, 26.33], [-4.01, 2.454, 26.33], [-13.294, 0.525, 26.33], [-7.724, -1.405, 26.33], [-7.724, 6.314, 26.33], [-9.581, -3.335, 26.33], [-11.438, 2.454, 26.33], [-5.867, 0.525, 26.33], [-6.795, 3.419, 26.33], [-1.225, 1.49, 26.33], [-10.509, -0.44, 26.33], [-4.939, -2.37, 26.33], [-3.082, -0.44, 26.33], [-4.938, 5.349, 26.33], [-6.795, -4.299, 26.33], [-8.652, 1.49, 26.33]]}, "structure_relaxed_by_DFT": {"cell_angstrom": [[-7.427, 7.719, 0.0], [-7.427, -7.719, 0.0], [0.0, 0.0, 31.83]], "elements": ["Al", "Al", "Al", "Al", "Al", "Al", "Al", "Al", "Al", "Al", "Al", "Al", "Al", "Al", "Al", "Ti", "Ti", "Ti", "Ti", "Ti", "Ti", "Ti", "Ti", "Ti", "Ti", "Ti", "Ti", "Ti", "Ti", "Ti", "N", "N", "N", "N", "N", "N", "N", "N", "N", "N", "N", "N", "N", "N", "N", "Ti", "Ti", "Ti", "Ti", "Ti", "Ti", "Ti", "Ti", "Ti", "Ti", "Ti", "Ti", "Ti", "Ti", "Ti", "Al", "Al", "Al", "Al", "Al", "Al", "Al", "Al", "Al", "Al", "Al", "Al", "Al", "Al", "Al", "Ti", "Ti", "Ti", "Ti", "Ti", "Ti", "Ti", "Ti", "Ti", "Ti", "Ti", "Ti", "Ti", "Ti", "Ti", "N", "N", "N", "N", "N", "N", "N", "N", "N", "N", "N", "N", "N", "N", "N", "Ti", "Ti", "Ti", "Ti", "Ti", "Ti", "Ti", "Ti", "Ti", "Ti", "Ti", "Ti", "Ti", "Ti", "Ti", "Al", "Al", "Al", "Al", "Al", "Al", "Al", "Al", "Al", "Al", "Al", "Al", "Sc", "Sc", "Sc", "Sc", "Al", "Al", "Al", "Al", "Al", "Al", "Al", "Al", "Al", "Al", "Al", "Al", "Sc", "Sc", "Sc", "Sc", "Al", "Al", "Al", "Al", "Al", "Al", "Al", "Al", "Al", "Al", "Al", "Al", "Sc", "Sc", "Sc", "Sc", "Al", "Al", "Al", "Al", "Al", "Al", "Al", "Al", "Al", "Al", "Al", "Al", "Sc", "Sc", "Sc", "Sc"], "positions_angstrom": [[-11.834, -1.482, 16.745], [-10.337, 0.95, 16.82], [-8.804, 3.361, 16.862], [-10.553, -4.128, 16.802], [-8.974, -1.647, 16.764], [-7.299, 0.818, 16.842], [-5.88, 3.481, 16.827], [-1.576, 0.725, 16.819], [-7.724, -4.355, 16.763], [-6.067, -1.867, 16.849], [-4.417, 0.858, 16.849], [-13.423, 1.075, 16.804], [-4.515, -4.256, 16.846], [-2.95, -1.851, 16.848], [-7.287, 5.986, 16.812], [-10.395, -0.824, 14.559], [-8.889, 1.707, 14.614], [-7.441, 4.297, 14.627], [-8.952, -3.411, 14.574], [-7.422, -0.86, 14.602], [-5.93, 1.733, 14.624], [-4.472, 4.343, 14.57], [-7.468, -6.012, 14.577], [-5.991, -3.453, 14.608], [-4.476, -0.877, 14.626], [-2.983, 1.746, 14.615], [-11.88, 1.716, 14.614], [-10.413, 4.269, 14.633], [-1.501, -0.873, 14.594], [-13.382, -0.82, 14.582], [-11.891, 0.017, 13.417], [-10.394, 2.569, 13.442], [-8.93, 5.139, 13.444], [-10.416, -2.547, 13.399], [-8.899, 0.011, 13.415], [-7.423, 2.58, 13.44], [-5.962, 5.166, 13.424], [-8.935, -5.137, 13.42], [-7.443, -2.573, 13.422], [-5.938, 0.005, 13.448], [-4.464, 2.593, 13.436], [-5.958, -5.151, 13.432], [-4.474, -2.587, 13.458], [-2.989, 0.001, 13.454], [-7.451, -7.719, 13.421], [-11.899, -1.701, 12.245], [-10.398, 0.87, 12.259], [-8.916, 3.434, 12.276], [-10.411, -4.283, 12.249], [-8.913, -1.708, 12.248], [-7.419, 0.864, 12.268], [-5.949, 3.438, 12.267], [-1.508, 0.858, 12.261], [-7.439, -4.288, 12.255], [-5.945, -1.717, 12.266], [-4.462, 0.859, 12.277], [-13.382, 0.865, 12.256], [-4.466, -4.287, 12.274], [-2.99, -1.72, 12.276], [-7.445, 6.005, 12.262], [-10.398, -0.858, 10.035], [-8.913, 1.715, 10.035], [-7.427, 4.288, 10.035], [-8.913, -3.431, 10.035], [-7.427, -0.858, 10.035], [-5.942, 1.715, 10.035], [-4.456, 4.288, 10.035], [-7.427, -6.004, 10.035], [-5.942, -3.431, 10.035], [-4.456, -0.858, 10.035], [-2.971, 1.715, 10.035], [-11.884, 1.715, 10.035], [-10.398, 4.288, 10.035], [-1.485, -0.858, 10.035], [-13.369, -0.858, 10.035], [-11.886, -1.714, 7.791], [-10.4, 0.859, 7.791], [-8.915, 3.432, 7.791], [-10.4, -4.287, 7.791], [-8.915, -1.714, 7.791], [-7.429, 0.859, 7.791], [-5.944, 3.432, 7.791], [-1.487, 0.859, 7.791], [-7.429, -4.287, 7.791], [-5.944, -1.714, 7.791], [-4.458, 0.859, 7.791], [-13.371, 0.859, 7.791], [-4.458, -4.287, 7.791], [-2.973, -1.714, 7.791], [-7.429, 6.005, 7.791], [-11.886, 0.002, 6.629], [-10.4, 2.575, 6.629], [-8.915, 5.148, 6.629], [-10.4, -2.571, 6.629], [-8.915, 0.002, 6.629], [-7.43, 2.575, 6.629], [-5.944, 5.148, 6.629], [-8.915, -5.144, 6.629], [-7.43, -2.571, 6.629], [-5.944, 0.002, 6.629], [-4.459, 2.575, 6.629], [-5.944, -5.144, 6.629], [-4.459, -2.571, 6.629], [-2.973, 0.002, 6.629], [-0.002, 0.002, 6.629], [-10.4, -0.856, 5.5], [-8.915, 1.717, 5.5], [-7.429, 4.29, 5.5], [-8.915, -3.429, 5.5], [-7.429, -0.856, 5.5], [-5.944, 1.717, 5.5], [-4.458, 4.29, 5.5], [-7.429, -6.002, 5.5], [-5.944, -3.429, 5.5], [-4.458, -0.856, 5.5], [-2.973, 1.717, 5.5], [-11.886, 1.717, 5.5], [-10.4, 4.29, 5.5], [-1.487, -0.856, 5.5], [-13.371, -0.856, 5.5], [-9.583, 4.419, 19.203], [-3.867, 2.383, 19.209], [-13.193, 0.361, 19.312], [-7.613, -1.4, 19.117], [-7.628, 6.209, 19.406], [-9.317, -3.451, 19.106], [-11.309, 2.288, 19.204], [-5.813, 0.54, 19.221], [-6.923, 3.489, 19.27], [-1.086, 1.566, 19.282], [-10.507, -0.523, 19.122], [-4.825, -2.254, 19.237], [-2.929, -0.377, 19.305], [-4.814, 5.115, 19.284], [-6.488, -4.359, 19.273], [-8.63, 1.446, 19.308], [-4.586, -0.733, 21.6], [-6.444, 4.989, 21.636], [-8.236, -4.632, 21.617], [-10.163, 1.126, 21.624], [-2.715, 1.193, 21.618], [-11.998, -0.821, 21.605], [-6.427, -2.678, 21.595], [-8.329, 3.088, 21.632], [-1.799, -1.761, 21.626], [-3.607, 4.005, 21.616], [-5.456, -5.673, 21.603], [-7.362, 0.183, 21.607], [-5.53, 2.145, 21.59], [0.05, 0.191, 21.64], [-9.224, -1.745, 21.522], [-3.678, -3.675, 21.588], [-1.517, -0.126, 23.975], [-10.801, -2.056, 23.975], [-5.231, -3.986, 23.975], [-7.088, 1.803, 23.975], [-3.374, -2.056, 23.975], [-5.231, 3.733, 23.975], [-7.087, -5.915, 23.975], [-8.944, -0.126, 23.975], [-4.302, 0.838, 23.975], [-6.159, 6.628, 23.975], [-8.016, -3.021, 23.975], [-9.873, 2.768, 23.975], [-8.016, 4.698, 23.975], [-2.445, 2.768, 23.975], [-11.73, 0.838, 23.975], [-6.159, -1.091, 23.975], [-9.563, 4.376, 26.33], [-3.993, 2.446, 26.33], [-13.277, 0.517, 26.33], [-7.706, -1.413, 26.33], [-7.706, 6.306, 26.33], [-9.563, -3.342, 26.33], [-11.42, 2.446, 26.33], [-5.85, 0.517, 26.33], [-6.778, 3.411, 26.33], [-1.208, 1.482, 26.33], [-10.492, -0.448, 26.33], [-4.921, -2.378, 26.33], [-3.064, -0.448, 26.33], [-4.921, 5.341, 26.33], [-6.778, -4.307, 26.33], [-8.635, 1.482, 26.33]]}, "run_times": ["search of a film's placings with PET-MAD (184 atoms): 108 s on 16 vCPUs (AMD EPYC).", "r²SCAN+rVV10 relaxation of a slab, 5 runs (64 to 184 atoms): 42 to 346 s each on 16 vCPUs (AMD EPYC)."]}